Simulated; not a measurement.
{"formula": "TlBr3", "space_group": "C2/m", "property": "one free layer's structure and bands, and the energy to peel it off the crystal", "method": {"name": "r²SCAN+rVV10, with HSE06 for the gap that is marked so", "program": "dft", "known_error": "In our tests its exfoliation energies lay within the wide scatter of measurements for three crystals and 35% under the one measurement for a fourth, the gaps of 11 monolayers were on average a fifth narrower than tunnelling spectra give on a substrate (which itself narrows them), and the ionisation energies of three dichalcogenides were within 0.15 eV of the usual values on a substrate, so that with the narrow gaps their affinities came out 0.4 to 0.6 eV too large, while wide-gap BN's ionisation energy was 1.5 eV too small. Those tests were all without HSE06."}, "notes": ["The layer's other figures leave out spin–orbit coupling.", "The shortest contact between the crystal's layers is Br–Br.", "The layer was relaxed with about 14 Å of vacuum between its images, keeping its symmetry, and wasn't tested for distortions or unstable vibrations. Its cell is converged to about 0.3% by its stress, with any steps made between relaxations in fixed cells.", "The space group and the ground state are the bulk crystal's, as are the sizes of the errors in the later notes, though their warnings about the method hold for the layer too.", "The remaining notes are on the crystal's structure and ground state.", "The gap of a halide in r²SCAN+rVV10 is typically 25 to 35% too narrow, by our tests."], "caution": "Some of these results are doubtful; see the notes after them.", "values": {"exfoliation_energy_meV_per_Å2": 11.9, "exfoliation_energy_meV_per_atom": 61, "layer_band_gap_eV": 2.21, "layer_gap_is_direct": null, "layer_least_direct_gap_eV": 2.26, "layer_least_direct_gap_at": "Γ", "layer_band_gap_hse06_eV": 2.88, "layer_band_gap_with_spin_orbit_eV": 2.08, "layer_ionisation_energy_eV": 7.59, "layer_electron_affinity_eV": 5.39, "layer_magnetic_order": "none", "layer_thickness_between_outermost_nuclei_Å": 3.21, "layer_strain_when_freed_percent": 0.0, "layer_spacing_in_the_crystal_Å": 6.32, "shortest_contact_between_layers_Å": 3.83}, "structure": {"free_layer": {"layer_group_in_its_standard_setting": "p-31m", "cell": {"a": 6.866, "b": 6.866, "gamma": 120.0}, "columns": ["element", "x", "y", "height_Å"], "atoms": [["Tl", 0.3333, 0.6667, 0.0], ["Tl", 0.6667, 0.3333, 0.0], ["Br", 0.0, 0.3441, -1.603], ["Br", 0.3441, 0.0, -1.603], ["Br", 0.6559, 0.6559, -1.603], ["Br", 0.0, 0.6559, 1.603], ["Br", 0.3441, 0.3441, 1.603], ["Br", 0.6559, 0.0, 1.603]], "relaxed_in": "r²SCAN+rVV10"}, "bulk_crystal": {"cell": {"a": 6.866, "b": 11.893, "c": 6.697, "beta": 109.42}, "sites": [["Tl", "4g", 0, 0.1665, 0], ["Br", "4i", 0.2384, 0, 0.2556], ["Br", "8j", 0.2475, 0.1707, 0.7484]], "relaxed_in": "r²SCAN+rVV10", "starting_structure": "a calculated one from the Alexandria database"}}, "ground_state": {"method": "r²SCAN+rVV10", "program": "dft", "energy_above_hull_meV_per_atom": 0, "magnetic_order": "none"}, "notes_on_the_results": {"notes": ["The layer's gap comes out indirect, with its valence top at Γ and its conduction bottom at M, but by under 0.1 eV, too little for the method to settle.", "In HSE06, by the DFT code, at the same positions and without spin–orbit coupling, the layer's gap is 2.88 eV, direct or nearly so. The crystal's gap in HSE06 is 2.37 eV.", "In the DFT code's r²SCAN+rVV10, the layer's gap is 2.08 eV with spin–orbit coupling and 2.21 eV without.", "The remaining notes are on the crystal's structure and ground state.", "Learned potentials relaxed some other structures of this formula and put them higher, and DFT didn't calculate them, so one may still be lower."]}, "run_times": {"this_property": ["r²SCAN+rVV10 single point, 10 runs (8 atoms): from 7 s to 13 s (both of those: 80 k-points) on 4 vCPUs (Intel Xeon), summing to 1.8 min.", "r²SCAN+rVV10 relaxation in a fixed cell, 3 runs (8 atoms, 16 k-points, cell with vacuum, 4 steps): 6 to 8 s each on 16 vCPUs, summing to 21 s.", "r²SCAN+rVV10 single point with band energies, 6 runs (8 atoms, cell with vacuum): from 6 s (12 k-points, bands at 36 k-points) to 17 s (16 k-points, bands at 62 k-points) on 16 vCPUs, summing to 62 s.", "HSE06 single point with band energies, 2 runs (8 atoms): 14 s (36 k-points, bands at 3 k-points) and 33 s (12 k-points, bands at 5 k-points, cell with vacuum) on 16 vCPUs (Intel Xeon).", "r²SCAN+rVV10+SOC single point with band energies, 2 runs (8 atoms, 12 k-points, cell with vacuum): 12 s (bands at 9 k-points) and 12 s (with a search for the band edges over many further k-points) on 16 vCPUs (Intel Xeon).", "Together these used 48 vCPU-minutes."]}}